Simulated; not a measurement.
{"formula": "BaRhF6", "space_group": "R-3", "property": "Bader charges", "method": {"name": "r²SCAN, with Bader's analysis of the density", "program": "our DFT code", "known_error": "In our tests on over 100 crystals, our DFT code's and VASP's mean charges of an element differed by 0.01 e in the median, and by about 0.3 e at most, in perchlorates, where our DFT code's match a calculation with all the electrons."}, "notes": ["A Bader charge is not an oxidation state: in a salt it's usually smaller, and in an alloy it also counts how the atoms share the space.", "Our own script averages the atoms' charges, and gives any maximum of the density on a bond between two like atoms of a non-metal or metalloid to those atoms.", "The remaining notes are on the crystal's structure and ground state.", "r²SCAN can choose the wrong magnetic order, or give one to a crystal that really has none."], "caution": "The crystal's structure or ground state is in some doubt; see the notes after the results.", "structure": {"cell": {"a": 5.386, "c": 15.183}, "sites": [["Ba", "3a", 0, 0, 0], ["Rh", "3b", 0, 0, 0.5], ["F", "18f", 0.015, 0.4304, 0.092]], "relaxed_in": "r²SCAN", "starting_structure": "a calculated one from the Alexandria database"}, "values": {"mean_charges_e": {"Ba": 1.79, "Rh": 2.01, "F": -0.63}, "mean_basin_volumes_Å3": {"Ba": 25.9, "Rh": 10.4, "F": 15.1}}, "ground_state": {"method": "r²SCAN", "program": "our DFT code", "energy_above_hull_meV_per_atom": 64, "magnetic_order": "ferromagnetic", "kind_of_order_is_decided_in_this_method": false}, "notes_on_the_results": {"notes": ["The remaining notes are on the crystal's structure and ground state.", "The crystal lies 64 meV per atom above another structure of this formula, one built by analogy with a form of BaIrF₆, in space group R-3 too but with its atoms arranged differently.", "Another structure of this formula, one from the Materials Project in space group R-3m, lies 59 meV per atom below the crystal.", "The magnetic order is undecided, since the lowest states are too close to rank with confidence.", "The gap depends on the order: in r²SCAN and on the same k-points, another state, with opposed spins and no net moment, has a gap that is 0.16 eV wider.", "Without a U, the gap in r²SCAN of a compound with moments on an open d shell can be several times too narrow.", "The ground state leaves out spin–orbit coupling, which is strong on Rh, and can change or remove the moments, and with them the order and any gap."]}, "run_times": {"this_property": ["Our DFT code, r²SCAN single point with Bader charges (8 atoms, 400 k-points, spin-polarised): 34 s on 4 vCPUs (AMD EPYC)."]}}